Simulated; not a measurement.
{"film": "NiSi", "face": "NiSi(010)", "precursor": "NiCp(NO)", "co_reactants": ["SiH4", "H2"], "abbreviations": {"CpH": "cyclopentadiene, C5H6", "Cp": "cyclopentadienyl, C5H5"}, "about": "A calculated cycle of thermal atomic layer deposition (ALD), in growth on one face of the film itself, so it says nothing of nucleation on another material. Its values are calculated, and use a measurement only where they say so. The precursor and the process may never have been tried, and volatility wasn't calculated. * marks an adsorbed species, (g) a gas and (s) a solid. Formulas show which atoms are joined, and no multiple bonds.", "caveat": "In rev-vdW-DF2's tests of this slab with Cl, CO and an adatom, a finer k-mesh than the energies' moved an energy of adsorption by up to 0.01 eV (0.9%), a wider cell (where the site was the same) by 0.05 eV (3.9%), and more held layers by 0.03 eV (2.3%), where the percentages are of those energies' mean size. Large adsorbates in the wide cell also shift the top atoms sideways, by up to 0.5 Å, which those tests don't cover. ", "series": ["Thermal ALD on NiSi(010) with SiH4 and then H2, in which the metal's precursor changes", "Thermal ALD on NiSi(010) from NiCp(NO), in which the co-reactant changes", "Thermal ALD from NiCp(NO) and SiH4 and then H2, in which the film or its face changes"], "conditions": "NiCp(NO) at 10 Pa for 2 s, then SiH4 at 100 Pa for 10 s, then H2 at 100 Pa for 10 s, each followed by 5 s in vacuum.", "method": {"slab": "The slab was cut from the crystal at rev-vdW-DF2's lattice (a = 5.156, b = 3.364, c = 5.600 Å), and is 6.7 Å thick, with its lowest 40% of atoms held and Ni and Si outermost. In rev-vdW-DF2 its surface energy is 16% above that of the lowest face that was tried, (111), at chemical potentials midway between those of the film's equilibria with its two neighbouring solids.", "dft": "Plane-wave PAW DFT in our DFT code. Each adsorbed fragment and each step was calculated alone on a slab about 11 to 14 Å wide. Learned potentials proposed poses and paths, and rev-vdW-DF2 gave the structures and the adsorbates' harmonic vibrations. r²SCAN+rVV10, optB88-vdW and RPBE are single points on those. optB88-vdW is close kin to rev-vdW-DF2, so their agreement shows little. RPBE has no dispersion, and can leave a molecule unbound on those structures, which acts as a false barrier to its landing, so its kinetics means little for bulky precursors.", "network": "The steps were listed by rule: the loss of each ligand, the scissions of small fragments, chosen transfers of H and of ligands, and the ways to volatile products. A step outside that list may be faster. A metal complex or silane that any of our cycles doses is taken only in the pose in which it lands, even where a step makes it on the face. Some have a form that is lower by 0.2 to about 2 eV, so such a step can be far too slow. A larger ligand breaks down only by the one or two routes that a rough search with the learned potential PET-MAD found easiest, and takes H in one order. That choice matters: for one Ru precursor, adding other cycles' carbon fragments cut the growth 7 to 600 times, and the precursor's own deposition thousands of times.", "rates": "Harmonic transition-state theory, on the adsorbates' own modes less a saddle's lowest, with those under 50 cm⁻¹ raised to that, and ideal gases with their full entropy. There's no tunnelling, and equivalent paths count once. Diffusion and a molecule's landing in its adsorbed state are assumed to have no barrier. An atom joins or leaves a solid, with no barrier, as a bare adatom. On a flat face a lone one usually lies well above the solid, so the last ligand may leave more easily at a real step or island. A metal atom can also do so with one of the face's O, as at a kink, and in a further run with one halogen. Either can give etching, which may or may not be real. Where DFT's layers of a compound film's own elements, or of Al or Zn, gather into islands, atoms also pass straight between those and the solids, which can speed etching as well as growth, though a step's values are a lone adatom's. Other atoms first have to leave theirs.", "simulation": "Our own mean-field rate equations, with 15 sites a nm² and nothing fitted to measurements, ran from the clean face for up to 100 cycles. Residues can go on building up for thousands, so even a growth that isn't marked as still changing may later fall, or stop. By-products never return, one with a metal, Si or B but no C or H leaves no faster than its vapour pressure in that functional allows (where it isn't also a reactant, and the calculated solids and 100 Pa of O2 can make it up; RPBE's is often many powers of ten above the others', and can give false etching), and the face keeps its structure. In a cycle, residues stay on top and block the face, and a solid that their chemical potentials favour is only noted. The precursor was also run by itself, on the steps that all its cycles on this face share, and once more with its metal's carbides, nitrides, oxides and phosphides free to grow and one atomic layer of the film within reach. Any carbon of its own can also become graphite, with no barrier, in a third such run, and in no other. In those three its own O, and its N except on a nitride, are crowded as its other fragments are. No other solid has a surface of its own, so the model can miss the growth of an oxide that ends a real window. The cycles ended sooner only where they repeated exactly, or were very slow to integrate. Any others are marked as still changing if their deposit varied by over 5% plus 0.005 atoms a nm² in the last 30, unless they swing. A swing's mean can depend on the time steps. The metal and each calculated compound of the film's two elements can grow, with no barrier to nucleation or to mixing, though a bare metal atom reaches a compound only through its pure solid, and one atomic layer of the earlier film can react in each cycle, or in the whole of a reactant's run by itself. Many windows rest on that depth. Si or B that nothing takes up stays adsorbed, so its dose limits itself by assumption. Bare foreign adatoms that are under 1e-20 a site name no solid, unless the face also holds islands of them, or bare carbon chains.", "crowding": "A fragment's binding weakens as in DFT's layers of it, or of one with the same two or more atoms other than H, and steeply beyond the densest, which a small cell can make too sharp for a large ligand. Any other, and NH3, is raised by the layer's spreading pressure times its van der Waals footprint, and if it's volatile by at most its binding. Any attraction in DFT's layers is left out, unless single atoms gather into islands. A gas with a calculated vapour pressure counts as volatile above 1e-4 Pa, a sharp switch that can itself start or stop the growth. Only this cycle's own layers lend their curves, so another cycle on this face may crowd the same fragment differently. A molecule that may lie on top of the layer takes almost no room, so one that evaporates slowly can pile up past a layer. A metal complex's saddle is raised as its reactants are, and any other by the mean of its two sides. There are no hydrogen bonds between unlike species, so NH3 and H2O are hindered too much. In 5678 of our rev-vdW-DF2 calculations of a fragment or a saddle in a layer of another, made after this rule was chosen, the mean rise was 0.52 eV, and 0.80 eV by this rule, whose mean error was 0.50 eV (77% of the rises' mean size). 40% of those layers were of O, CO, Cl or F, and 75% on pure metals. A full layer can jam, since a step's products need their whole size in it, which can give a false lack of growth. Growth can be very sensitive to those sizes: making one residue 7% smaller cut one cycle's a hundredfold, and giving fragments that differ only in H their own sizes, in place of one, moved some onsets by over 200 K, in several functionals alike. The model also assumes that H crowds only H, that bare metal atoms crowd only each other, that a co-reactant's own O, N, halogen, Si, B, Al or Zn species crowd only each other (but for O beside a halide or oxide precursor), and that all the rest crowd each other. In DFT's layers those groups do crowd each other. The assumption stands in for a real layer's defects and for reactions on top of it, so the groups' amounts can add up to more than a real face holds. One further run has a single group. Where a layer was calculated in two cells, and its lone fragment binds more strongly in the wider one than in the narrower, that gain is left out, as is any smaller repulsion."}, "checks_against_measurements": ["This model missed our pass mark against published processes (70% of each outcome right, and temperatures within 50 K, better than guessing their median and 75% in order). So did an earlier version, whose cases guided its changes. It ran at its own doses, on flat faces, and is fitted to no case, but wasn't built blind to any. Growth counted, self-limited or not, at any temperature that the paper tried, unless one foreign solid stayed favoured. The figures are rev-vdW-DF2's. Its new cases are too few for a pass. Of 6 processes that grew the metal, it grew it in 3, but all of those are just old cases with one more dose. In 6 that grew an oxide or a nitride, it grew no metal, but nothing else either. For 7 precursors, its temperatures of decomposition were a mean 219 K from the published ones (42% of the absolute temperature; +162 K with its sign), or 120 K (23%; +40 K) if their carbon can become graphite, against 85 K for guessing their median. Many of the published ones are only upper bounds, and one is disputed. On the old cases, which are no test of the changes, it grew the metal in 19 of the 24 that did (RPBE in 4, and rev-vdW-DF2 in 2 if every adsorbate crowds every other), and wrongly in 3 of the 11 that didn't. It was off by 78 K (16%; +58 K) in 18 lowest reported temperatures of growth, against 47 K for guessing, and by 267 K (50%; +255 K) in 8 of decomposition, or 126 K (24%; +37 K) with graphite, against 86 K. Temperatures outside 50 to 650 °C count as those ends, and without graphite 9 of the 15 precursors didn't decompose below 650 °C. Most of the processes that grew the metal burn the ligands of Ru, Rh or Ir, and none confirms the model's growth from a chloride, or of a silicide or an aluminide.", "The model also missed our pass mark on published processes for Co, Cu, Ni, Pt, W and four nitrides, with no silicide or aluminide among them. They were listed beforehand, but the model was then changed after runs on closely related cycles, and a few weren't calculated. In rev-vdW-DF2 it grew the metal in 13 of 15 that did (7 if every adsorbate crowds every other, and 4 in RPBE), though two of those were only a Cu precursor's own decomposition. The count stayed at 13 until more of nitrogen's steps were added, which made it 14, but that came after these results had been seen, so the gain is no test. It grew the metal in just 2 of 12 more that had been set aside as poorer tests. It grew a conducting nitride in 2 of 10 that did, and only from 450 °C. Of 28 that gave an oxide, another nitride or nothing, it wrongly grew the conductor in 11 (4 with that crowding), and nothing in 14. With O₂ or O₃ as the only co-reactant, all 12 processes of Co, Cu, Ni and W really gave oxides, but it gave the metal in 7. It was off by a mean 122 K (23% of the absolute temperature; +89 K with its sign) in 11 lowest reported temperatures of growth, most of all on the nitrides, against 79 K for guessing their median. In 11 temperatures of decomposition, many only bounds and none on Cu or Ni, it was off by 264 K (51%; +264 K), or 135 K (26%; +84 K) with graphite, against 66 K. Those figures count as 650 °C the 2 that didn't grow below that, and the 7 that didn't decompose (1 with graphite).", "Against the tabulated enthalpies of 26 whole reactions of 12 precursors (halides, carbonyls and RuO₄), for each molecule of precursor, the mean absolute error was 1.57 eV (47% of the mean size) in rev-vdW-DF2, 1.59 (47%) in r²SCAN+rVV10, 1.94 (57%) in optB88-vdW and 1.76 (52%) in RPBE. Every one was too far uphill in every method, so the methods' spread doesn't show this error. VASP repeated three of them in all but RPBE, and was a further 0.05 to 0.36 eV uphill (2% to 13% of the error). In rev-vdW-DF2, 93 differences between them of over 0.3 eV (5.1 on average) were 15% off, and 95% had the right sign. So rev-vdW-DF2 missed our pass mark (0.5 eV and 15%). For 3 that burn two precursors' ligands, the mean absolute error was 5.53 eV (8.9% of the mean size) in rev-vdW-DF2, 4.46 (7.1%) in r²SCAN+rVV10, 5.67 (9.1%) in optB88-vdW and 4.88 (7.8%) in RPBE. So rev-vdW-DF2 missed our pass mark (the same).", "Against 15 barriers of small molecules on Ru, Rh, Ir and NiAl, derived from measurements (three are those of functionals that match molecular beams, one of them RPBE), the mean absolute error was 0.41 eV (46% of the mean size) in rev-vdW-DF2, 0.50 (55%) in r²SCAN+rVV10, 0.35 (39%) in optB88-vdW and 0.16 (18%) in RPBE. On average rev-vdW-DF2 put the 7 from the gas 0.56 eV (77%) too low, the 5 splittings on the surface 0.29 eV (31%) too low and the 3 recombinations 0.28 eV (22%) too high. In rev-vdW-DF2, 29 differences between them of over 0.2 eV (0.87 on average) were 58% off, and 86% had the right sign. So rev-vdW-DF2 missed our pass mark (0.2 eV and 25%, with differences under 50% off and 85% right in sign). RPBE met it. Trends between faces are barely tested. No measured case had a halogen, a precursor or a large ligand, or was on Mo or a silicide.", "Against 9 binding energies of H, O and small molecules on Ru, Rh and Ir, derived from measurements, the mean absolute error was 0.33 eV (29% of the mean size) in rev-vdW-DF2, 0.49 (43%) in r²SCAN+rVV10, 0.33 (29%) in optB88-vdW and 0.29 (25%) in RPBE. In rev-vdW-DF2, all of them were too strong. RPBE's error is mostly that of NH₃ and two alkanes, which it binds too weakly or not at all. In rev-vdW-DF2, 7 differences between them of over 0.2 eV (0.61 on average) were 25% off, and 100% had the right sign. So rev-vdW-DF2 missed our pass mark (0.2 eV and 25%, with differences under 50% off and 85% right in sign). Trends between faces are barely tested. No measured case had a halogen, a precursor or a large ligand, or was on Mo or a compound."], "this_network": {"fragments": 82, "steps": {"with a saddle": 110, "with no saddle on their lowest proposed path": 2, "with an estimated top": 1}, "layers": 22}, "how_steps_are_given": "Each functional's list is the reaction energy and the barrier (electronic, in eV), and log10 of the rate constant per second at 200, 300 and 400 °C. All are for the bare face, and count from reactants that lie apart, so crowding changes them. A rate is the constant times each reactant's coverage, and a landing's is for one site at its dose's pressure. The bonds and the prefactor are rev-vdW-DF2's, and the prefactor goes with the electronic barrier at 300 °C. The lists of fastest steps rank only scissions, chosen transfers and desorption, and not additions or most other reverse steps, which may be faster.", "cycle": {"simulation": "rev-vdW-DF2's at 375 °C", "outcome": "self-limited growth, off the film's composition, with solid SiO2 favoured", "its last cycle's balance for each Ni atom, to two figures, without traces but with side reactions, which an endless supply of gas can make huge": "NiCp(NO)(g) + 2 SiH4(g) → NiSi2(s) + 0.53 CpH(g) + 0.062 CH2CHCCH(g) + 0.9 C2H4(g) + 0.15 C2H2(g) + 0.37 H2(g) + NH3(g) + 0.98 H2O(g)", "route": "One closed route along that cycle's net flows, for one unit of NiSi2. Others run beside it, so its net reaction needn't be the balance. On balance this route takes up no H2.", "net": {"reaction": "NiCp(NO)(g) + 2 SiH4(g) → NiSi2(s) + 1/2 CpH(g) + 5/4 C2H4(g) + NH3(g) + H2O(g)", "electronic energy, and free energy at 200, 300 and 400 °C with each gas at 1 bar, in eV": {"rev-vdW-DF2": [-4.68, -4.69, -4.81, -4.92], "r²SCAN+rVV10": [-5.17, -5.18, -5.3, -5.41], "optB88-vdW": [-4.36, -4.37, -4.48, -4.6], "RPBE": [-4.27, -4.28, -4.39, -4.5]}, "agreement": "The functionals agree on the sign at 300 °C, where they differ by up to 0.91 eV, or 19% of its mean size.", "by_other_methods": {"about": "Enthalpy at 298 K, partly from measurement. The gases and the solid's free atoms are in each method, in Gaussians, with rev-vdW-DF2's vibrations. The atoms condense by their elements' measured enthalpies of sublimation (CRC Handbook, 2000), and a compound forms from its elements in rev-vdW-DF2. It has no spin–orbit coupling, whose lowering of a heavy atom would put deposition further downhill. No rate or simulation uses it. Against the tabulated enthalpies of 12 reductions of gaseous halides and oxides by H₂, the mean absolute error was 0.46 eV (20% of the mean size) in ωB97M-V, 0.55 (23%) in ωB97M(2) and 0.35 (15%) in CCSD(T). So ωB97M-V missed our pass mark (0.5 eV and 15%). On the 26 reactions by which the slabs' methods were checked, the mean absolute error was 0.72 eV (21% of the mean size) in ωB97M-V, 0.85 (25%) in ωB97M(2) and 0.32 (9.4%) in CCSD(T). On the 3 that burn ligands, the mean absolute error was 1.68 eV (2.7% of the mean size) in ωB97M-V, 1.68 (2.7%) in ωB97M(2) and 0.32 (2.1%) in CCSD(T) (on the 1 that gave a value). No scored case had Rh or Ir. The double hybrid ωB97M(2) can break down on Ni and Co complexes: it gives 4.0 eV for Ni(CO)4 → Ni + 4 CO, over twice CCSD(T)'s 1.9. No scored case had Co.", "enthalpy_at_25_°C_eV": {"CCSD(T)": -4.78, "ωB97M-V": -5.97, "ωB97M(2)": -4.1}}}, "doses": [{"dose": "NiCp(NO)", "sum": "NiCp(NO)(g) + 2 Si* + 1/4 C* → NiSi2(s) + 1/2 CpH(g) + 1/2 CHCHCHC* + 1/4 CHCHC* + N* + O*", "steps": [{"step": "NiCp(NO)(g) → NiCp(NO)*", "rev-vdW-DF2": [-2.83, 0.0, 3.8, 3.8, 3.7], "r²SCAN+rVV10": [-3.32, 0.0, 3.8, 3.8, 3.7], "optB88-vdW": [-2.93, 0.0, 3.8, 3.8, 3.7], "RPBE": [-1.33, 0.0, 3.8, 3.8, 3.7]}, {"step": "NiCp(NO)* → Ni(Cp)* + NO*", "rev-vdW-DF2": [-0.76, 0.29, 9.9, 10.5, 10.8], "r²SCAN+rVV10": [-0.9, 0.28, 10.0, 10.5, 10.8], "optB88-vdW": [-0.61, 0.28, 10.0, 10.5, 10.9], "RPBE": [-0.42, 0.3, 9.8, 10.4, 10.7], "bonds_at_the_saddle": "Ni–N 2.35 Å", "log10_prefactor": 13.0}, {"step": "Ni(Cp)* → Ni* + (Cp)*", "rev-vdW-DF2": [-0.24, 0.73, 5.4, 6.7, 7.6], "r²SCAN+rVV10": [-0.34, 0.82, 4.5, 5.9, 6.9], "optB88-vdW": [-0.26, 0.71, 5.7, 6.9, 7.8], "RPBE": [-0.2, 0.81, 4.6, 6.0, 7.0], "bonds_at_the_saddle": "Ni–C 2.64 Å", "log10_prefactor": 13.1}, {"step": "(Cp)* → CHCHCHCHCH*", "times": "1/4", "rev-vdW-DF2": [0.39, 1.22, 0.6, 2.7, 4.3], "r²SCAN+rVV10": [0.46, 1.29, -0.2, 2.1, 3.8], "optB88-vdW": [0.3, 1.26, 0.2, 2.4, 4.0], "RPBE": [0.48, 1.32, -0.5, 1.9, 3.6], "bonds_at_the_saddle": "C–C 2.10 Å", "log10_prefactor": 13.5}, {"step": "(Cp)* → cyclo[CCHCHCHCH]* + H*", "times": "1/4", "rev-vdW-DF2": [0.31, 1.56, -0.6, 2.1, 3.9], "r²SCAN+rVV10": [0.28, 1.74, -2.5, 0.5, 2.6], "optB88-vdW": [0.25, 1.51, 0.0, 2.5, 4.3], "RPBE": [0.3, 1.42, 0.9, 3.3, 5.0], "bonds_at_the_saddle": "C–H 1.56 Å", "log10_prefactor": 15.8}, {"step": "cyclo[CCHCHCHCH]* → CHCHCHCHC*", "times": "1/4", "rev-vdW-DF2": [-0.34, 1.4, -2.0, 0.5, 2.2], "r²SCAN+rVV10": [-0.38, 1.45, -2.6, 0.0, 1.8], "optB88-vdW": [-0.38, 1.49, -3.0, -0.3, 1.5], "RPBE": [-0.17, 1.58, -3.9, -1.1, 0.9], "bonds_at_the_saddle": "C–C 2.04 Å", "log10_prefactor": 12.8}, {"step": "CHCHCHCHCH* → CHCHCHCCH* + H*", "times": "1/4", "rev-vdW-DF2": [0.11, 1.22, 2.4, 4.4, 5.9], "r²SCAN+rVV10": [-0.08, 1.26, 1.9, 4.0, 5.5], "optB88-vdW": [0.11, 1.28, 1.8, 3.9, 5.4], "RPBE": [0.02, 1.22, 2.4, 4.4, 5.9], "bonds_at_the_saddle": "C–H 1.92 Å", "log10_prefactor": 15.1}, {"step": "CHCHCHCCH* → CHCHCHC* + CH*", "times": "1/4", "rev-vdW-DF2": [-0.44, 1.32, -0.9, 1.4, 3.1], "r²SCAN+rVV10": [-0.55, 1.47, -2.5, 0.2, 2.0], "optB88-vdW": [-0.45, 1.41, -1.9, 0.6, 2.4], "RPBE": [-0.29, 1.47, -2.5, 0.1, 2.0], "bonds_at_the_saddle": "C–C 2.05 Å", "log10_prefactor": 13.1}, {"step": "CHCHCHCHC* → CCHCHCHC* + H*", "times": "1/4", "rev-vdW-DF2": [0.81, 1.36, 0.9, 3.2, 4.8], "r²SCAN+rVV10": [0.78, 1.44, 0.1, 2.5, 4.2], "optB88-vdW": [0.83, 1.38, 0.6, 2.9, 4.6], "RPBE": [0.84, 1.23, 2.2, 4.3, 5.7], "bonds_at_the_saddle": "C–H 1.80 Å", "log10_prefactor": 15.1}, {"step": "(Cp)* + H* → CpH*", "times": "1/2", "rev-vdW-DF2": [-0.05, 0.89, 4.3, 6.0, 7.1], "r²SCAN+rVV10": [0.06, 1.03, 2.9, 4.8, 6.1], "optB88-vdW": [-0.06, 0.88, 4.4, 6.0, 7.2], "RPBE": [-0.05, 0.88, 4.5, 6.1, 7.2], "bonds_at_the_saddle": "C–H 1.70 Å", "log10_prefactor": 13.8}, {"step": "CpH* → CpH(g)", "times": "1/2", "rev-vdW-DF2": [2.32, 2.32, -5.2, -1.1, 1.8], "r²SCAN+rVV10": [2.72, 2.72, -9.6, -4.6, -1.2], "optB88-vdW": [2.23, 2.23, -4.3, -0.3, 2.5], "RPBE": [1.05, 1.05, 8.3, 10.1, 11.4], "log10_prefactor": 19.3}, {"step": "CCHCHCHC* → CHCHCHC* + C*", "times": "1/4", "rev-vdW-DF2": [-0.26, 1.56, -2.7, 0.1, 2.1], "r²SCAN+rVV10": [-0.48, 1.54, -2.4, 0.4, 2.3], "optB88-vdW": [-0.27, 1.53, -2.4, 0.4, 2.4], "RPBE": [-0.2, 1.52, -2.2, 0.5, 2.5], "bonds_at_the_saddle": "C–C 2.21 Å", "log10_prefactor": 13.9}, {"step": "NO* → N* + O*", "rev-vdW-DF2": [-3.03, 0.23, 11.2, 11.6, 11.9], "r²SCAN+rVV10": [-3.25, 0.24, 11.1, 11.5, 11.8], "optB88-vdW": [-3.1, 0.21, 11.4, 11.7, 12.0], "RPBE": [-2.95, 0.21, 11.4, 11.8, 12.0], "bonds_at_the_saddle": "N–O 1.83 Å", "log10_prefactor": 13.6}, {"step": "CH* + C* → CHC*", "times": "1/4", "rev-vdW-DF2": [0.16, 0.99, 2.4, 4.2, 5.5], "r²SCAN+rVV10": [0.34, 1.16, 0.6, 2.7, 4.3], "optB88-vdW": [0.18, 1.04, 1.9, 3.8, 5.2], "RPBE": [0.11, 0.99, 2.4, 4.2, 5.5], "bonds_at_the_saddle": "C–C 2.25 Å", "log10_prefactor": 12.9}, {"step": "CHC* + H* → C2H2*", "times": "1/4", "rev-vdW-DF2": [-0.63, 0.82, 4.8, 6.3, 7.3], "r²SCAN+rVV10": [-0.63, 0.92, 3.8, 5.5, 6.6], "optB88-vdW": [-0.65, 0.9, 4.1, 5.7, 6.8], "RPBE": [-0.74, 0.81, 5.0, 6.5, 7.5], "bonds_at_the_saddle": "C–H 1.59 Å", "log10_prefactor": 13.6}, {"step": "C2H2* + C* → CHCHC*", "times": "1/4", "rev-vdW-DF2": [-0.48, 0.83, 4.0, 5.6, 6.7], "r²SCAN+rVV10": [-0.36, 1.0, 2.2, 4.1, 5.4], "optB88-vdW": [-0.47, 0.87, 3.7, 5.3, 6.4], "RPBE": [-0.46, 0.86, 3.8, 5.4, 6.5], "bonds_at_the_saddle": "C–C 2.22 Å", "log10_prefactor": 12.9}, {"step": "Ni* → Ni(s)", "reaction_energy_eV": {"rev-vdW-DF2": 0.43, "r²SCAN+rVV10": 0.46, "optB88-vdW": 0.39, "RPBE": 0.47}}, {"step": "1/2 Ni(s) + Si* → 1/2 NiSi2(s)", "times": "2", "reaction_energy_eV": {"rev-vdW-DF2": -0.22, "r²SCAN+rVV10": -0.22, "optB88-vdW": -0.22, "RPBE": -0.21}}]}, {"dose": "SiH4", "sum": "2 SiH4(g) → 4 H2(g) + 2 Si*", "steps": [{"step": "SiH4(g) → SiH4*", "times": "2", "rev-vdW-DF2": [-0.81, 0.0, 5.2, 5.1, 5.1], "r²SCAN+rVV10": [-0.99, 0.0, 5.2, 5.1, 5.1], "optB88-vdW": [-0.69, 0.0, 5.2, 5.1, 5.1], "RPBE": [-0.23, 0.0, 4.2, 3.9, 3.8]}, {"step": "SiH4* → SiH3* + H*", "times": "2", "rev-vdW-DF2": [-0.53, 0.13, 12.1, 12.3, 12.4], "r²SCAN+rVV10": [-0.65, 0.18, 11.6, 11.9, 12.1], "optB88-vdW": [-0.56, 0.14, 12.0, 12.2, 12.4], "RPBE": [-0.51, 0.16, 11.8, 12.0, 12.2], "bonds_at_the_saddle": "Si–H 2.22 Å", "log10_prefactor": 13.5}, {"step": "SiH3* → SiH2* + H*", "times": "2", "rev-vdW-DF2": [-0.71, 8.7, 9.4, 9.8], "r²SCAN+rVV10": [-0.95, 0.38, 9.1, 9.7, 10.1], "optB88-vdW": [-0.67, 0.48, 8.0, 8.8, 9.3], "RPBE": [-0.66, 0.47, 8.0, 8.8, 9.4], "bonds_at_the_saddle": "Si–H 2.10 Å", "log10_prefactor": 13.0}, {"step": "SiH2* → SiH* + H*", "times": "2", "rev-vdW-DF2": [-0.16, 0.15, 11.5, 11.7, 11.9], "r²SCAN+rVV10": [-0.13, 0.18, 11.1, 11.4, 11.6], "optB88-vdW": [-0.15, 0.17, 11.3, 11.5, 11.7], "RPBE": [-0.17, 0.16, 11.4, 11.6, 11.8], "bonds_at_the_saddle": "Si–H 1.89 Å", "log10_prefactor": 13.0}, {"step": "SiH* → Si* + H*", "times": "2", "rev-vdW-DF2": [-0.1, 0.12, 11.7, 11.8, 12.0], "r²SCAN+rVV10": [-0.2, 0.1, 11.9, 12.0, 12.1], "optB88-vdW": [-0.05, 0.16, 11.3, 11.5, 11.7], "RPBE": [-0.04, 0.22, 10.6, 10.9, 11.2], "bonds_at_the_saddle": "Si–H 1.96 Å", "log10_prefactor": 12.9}, {"step": "2 H* → H2*", "times": "4", "rev-vdW-DF2": [0.8, 1.15, 1.7, 3.8, 5.2], "r²SCAN+rVV10": [1.01, 1.35, -0.4, 2.0, 3.7], "optB88-vdW": [0.84, 1.24, 0.8, 3.0, 4.6], "RPBE": [0.77, 1.17, 1.5, 3.6, 5.1], "bonds_at_the_saddle": "H–H 1.38 Å", "log10_prefactor": 13.9}, {"step": "H2* → H2(g)", "times": "4", "rev-vdW-DF2": [0.1, 0.1, 13.0, 13.1, 13.1], "r²SCAN+rVV10": [0.2, 0.2, 13.0, 13.1, 13.1], "optB88-vdW": [0.05, 0.05, 13.0, 13.1, 13.1], "RPBE": [-0.11, 0.0, 13.0, 13.1, 13.1], "log10_prefactor": 13.9}]}, {"dose": "H2", "sum": "1/2 CHCHCHC* + 1/4 CHCHC* + 4 H2(g) + N* + O* → 5/4 C2H4(g) + NH3(g) + H2O(g) + 1/4 C*", "steps": [{"step": "CHCHCHC* → CHCHC* + CH*", "times": "1/2", "rev-vdW-DF2": [0.11, 1.78, -5.1, -1.9, 0.4], "r²SCAN+rVV10": [-0.04, 1.88, -6.1, -2.7, -0.4], "optB88-vdW": [0.13, 1.82, -5.5, -2.3, 0.0], "RPBE": [0.14, 1.83, -5.6, -2.3, 0.0], "bonds_at_the_saddle": "C–C 2.30 Å", "log10_prefactor": 13.8}, {"step": "CHCHC* → C2H2* + C*", "times": "3/4", "rev-vdW-DF2": [0.48, 1.31, -0.5, 1.9, 3.5], "r²SCAN+rVV10": [0.36, 1.36, -1.0, 1.4, 3.2], "optB88-vdW": [0.47, 1.33, -0.8, 1.7, 3.4], "RPBE": [0.46, 1.32, -0.6, 1.8, 3.5], "bonds_at_the_saddle": "C–C 2.22 Å", "log10_prefactor": 13.4}, {"step": "H2(g) → H2*", "times": "4", "rev-vdW-DF2": [-0.1, 0.0, 4.6, 4.6, 4.6], "r²SCAN+rVV10": [-0.2, 0.0, 5.6, 5.4, 5.3], "optB88-vdW": [-0.05, 0.0, 4.1, 4.2, 4.3], "RPBE": [0.11, 0.11, 2.4, 2.8, 3.1]}, {"step": "H2* → 2 H*", "times": "4", "rev-vdW-DF2": [-0.8, 0.35, 9.9, 10.4, 10.8], "r²SCAN+rVV10": [-1.01, 0.33, 10.0, 10.5, 10.8], "optB88-vdW": [-0.84, 0.4, 9.4, 10.0, 10.4], "RPBE": [-0.77, 0.39, 9.4, 10.0, 10.4], "bonds_at_the_saddle": "H–H 1.38 Å", "log10_prefactor": 13.5}, {"step": "C* + H* → CH*", "times": "1/2", "rev-vdW-DF2": [-0.46, 0.5, 8.1, 9.0, 9.6], "r²SCAN+rVV10": [-0.38, 0.63, 6.7, 7.8, 8.6], "optB88-vdW": [-0.47, 0.56, 7.5, 8.5, 9.2], "RPBE": [-0.55, 0.52, 7.9, 8.8, 9.4], "bonds_at_the_saddle": "C–H 1.78 Å", "log10_prefactor": 13.4}, {"step": "2 CH* → C2H2*", "times": "1/2", "rev-vdW-DF2": [-0.01, 1.12, 0.7, 2.8, 4.3], "r²SCAN+rVV10": [0.09, 1.3, -1.2, 1.2, 2.9], "optB88-vdW": [0.01, 1.17, 0.2, 2.3, 3.9], "RPBE": [-0.07, 1.12, 0.7, 2.8, 4.3], "bonds_at_the_saddle": "C–C 2.19 Å", "log10_prefactor": 12.6}, {"step": "C2H2* + H* → CH2CH*", "times": "5/4", "rev-vdW-DF2": [0.05, 0.82, 4.9, 6.3, 7.3], "r²SCAN+rVV10": [0.13, 0.94, 3.6, 5.2, 6.4], "optB88-vdW": [0.07, 0.84, 4.6, 6.1, 7.1], "RPBE": [0.04, 0.83, 4.7, 6.2, 7.2], "bonds_at_the_saddle": "C–H 1.55 Å", "log10_prefactor": 13.5}, {"step": "CH2CH* + H* → C2H4*", "times": "5/4", "rev-vdW-DF2": [-0.5, 0.58, 6.6, 7.7, 8.4], "r²SCAN+rVV10": [-0.42, 0.7, 5.3, 6.6, 7.5], "optB88-vdW": [-0.53, 0.61, 6.2, 7.4, 8.2], "RPBE": [-0.61, 0.57, 6.7, 7.8, 8.5], "bonds_at_the_saddle": "C–H 1.78 Å", "log10_prefactor": 12.8}, {"step": "C2H4* → C2H4(g)", "times": "5/4", "rev-vdW-DF2": [1.96, 1.96, -2.9, 0.6, 3.0], "r²SCAN+rVV10": [2.32, 2.32, -6.8, -2.6, 0.3], "optB88-vdW": [1.93, 1.93, -2.6, 0.9, 3.3], "RPBE": [1.27, 1.27, 4.5, 6.7, 8.2], "log10_prefactor": 17.8}, {"step": "H* + N* → NH*", "rev-vdW-DF2": [-0.16, 1.19, 0.9, 3.1, 4.6], "r²SCAN+rVV10": [-0.1, 1.38, -1.1, 1.4, 3.2], "optB88-vdW": [-0.13, 1.26, 0.2, 2.5, 4.1], "RPBE": [-0.25, 1.2, 0.8, 3.0, 4.5], "bonds_at_the_saddle": "N–H 1.53 Å", "log10_prefactor": 13.6}, {"step": "NH* + H* → NH2*", "rev-vdW-DF2": [0.29, 1.36, -0.4, 2.0, 3.7], "r²SCAN+rVV10": [1.58, -2.8, 0.0, 2.0], "optB88-vdW": [0.33, 1.42, -1.1, 1.4, 3.2], "RPBE": [0.21, 1.35, -0.4, 2.0, 3.7], "bonds_at_the_saddle": "N–H 1.54 Å", "log10_prefactor": 13.9}, {"step": "NH2* + H* → NH3*", "rev-vdW-DF2": [0.31, 0.93, 3.9, 5.5, 6.7], "r²SCAN+rVV10": [0.4, 1.02, 2.9, 4.7, 6.0], "optB88-vdW": [0.36, 0.97, 3.4, 5.2, 6.4], "RPBE": [0.22, 0.87, 4.5, 6.1, 7.1], "bonds_at_the_saddle": "N–H 1.46 Å", "log10_prefactor": 13.7}, {"step": "NH3* → NH3(g)", "rev-vdW-DF2": [1.11, 1.11, 5.1, 7.0, 8.2], "r²SCAN+rVV10": [1.31, 1.31, 3.0, 5.2, 6.8], "optB88-vdW": [1.07, 1.07, 5.5, 7.3, 8.5], "RPBE": [0.6, 0.6, 10.5, 11.4, 12.1], "log10_prefactor": 16.7}, {"step": "H* + O* → OH*", "rev-vdW-DF2": [0.49, 1.49, -1.9, 0.8, 2.6], "r²SCAN+rVV10": [0.55, 1.73, -4.4, -1.3, 0.9], "optB88-vdW": [0.56, 1.6, -3.0, -0.1, 1.9], "RPBE": [0.38, 1.53, -2.3, 0.5, 2.4], "bonds_at_the_saddle": "O–H 1.37 Å", "log10_prefactor": 13.9}, {"step": "OH* + H* → H2O*", "rev-vdW-DF2": [1.04, 1.2, 0.4, 2.6, 4.1], "r²SCAN+rVV10": [1.22, 1.34, -1.1, 1.3, 3.0], "optB88-vdW": [1.13, 1.28, -0.4, 1.9, 3.5], "RPBE": [1.02, 1.21, 0.3, 2.4, 4.0], "bonds_at_the_saddle": "O–H 1.23 Å", "log10_prefactor": 13.1}, {"step": "H2O* → H2O(g)", "rev-vdW-DF2": [0.6, 0.6, 9.9, 10.9, 11.6], "r²SCAN+rVV10": [0.77, 0.77, 8.1, 9.4, 10.3], "optB88-vdW": [0.57, 0.57, 10.3, 11.2, 11.8], "RPBE": [0.15, 0.15, 13.0, 13.1, 13.1], "log10_prefactor": 16.2}]}]}, "competing_reactions": {"fastest_steps_of_each_reactant_and_ligand": {"NiCp(NO)*": [{"step": "NiCp(NO)* → Ni(Cp)* + NO*", "values": "as above"}, {"step": "NiCp(NO)* → Ni(NO)* + (Cp)*", "note": "Its lowest proposed path only rose, with no saddle, so the barrier is a lower bound for that path.", "rev-vdW-DF2": [-0.49, 0.84, 4.6, 6.1, 7.1], "r²SCAN+rVV10": [-0.68, 0.97, 3.1, 4.9, 6.1], "optB88-vdW": [-0.34, 0.82, 4.8, 6.2, 7.3], "RPBE": [-0.19, 0.96, 3.3, 5.0, 6.2], "log10_prefactor": 13.4}, {"step": "NiCp(NO)* → Ni(cyclo[CCHCHCHCH])(NO)* + H*", "rev-vdW-DF2": [-0.12, 1.38, -0.3, 1.9, 3.5], "r²SCAN+rVV10": [-0.29, 1.4, -0.6, 1.7, 3.3], "optB88-vdW": [-0.07, 1.45, -1.1, 1.3, 3.0], "RPBE": [0.33, 1.6, -2.7, -0.1, 1.8], "bonds_at_the_saddle": "C–H 1.52 Å", "log10_prefactor": 14.1}, {"step": "NiCp(NO)* → NiCp(NO)(g)", "rev-vdW-DF2": [2.83, 2.83, -12.3, -7.1, -3.5], "r²SCAN+rVV10": [3.32, 3.32, -17.5, -11.4, -7.2], "optB88-vdW": [2.93, 2.93, -13.3, -8.0, -4.3], "RPBE": [1.33, 1.33, 3.8, 6.1, 7.8], "log10_prefactor": 17.8}], "SiH4*": [{"step": "SiH4* → SiH3* + H*", "values": "as above"}, {"step": "SiH4* → SiH4(g)", "rev-vdW-DF2": [0.81, 0.81, 7.8, 9.2, 10.1], "r²SCAN+rVV10": [0.99, 0.99, 5.8, 7.6, 8.8], "optB88-vdW": [0.69, 0.69, 9.0, 10.2, 11.0], "RPBE": [0.23, 0.23, 13.0, 13.1, 13.1], "log10_prefactor": 16.2}], "H2*": [{"step": "H2* → H2(g)", "values": "as above"}, {"step": "H2* → 2 H*", "values": "as above"}], "(Cp)*": [{"step": "(Cp)* → CHCHCHCHCH*", "values": "as above"}, {"step": "(Cp)* → cyclo[CCHCHCHCH]* + H*", "values": "as above"}], "NO*": [{"step": "NO* → N* + O*", "values": "as above"}, {"step": "NO* → NO(g)", "rev-vdW-DF2": [2.61, 2.61, -10.2, -5.4, -2.1], "r²SCAN+rVV10": [2.76, 2.76, -11.7, -6.7, -3.2], "optB88-vdW": [2.64, 2.64, -10.5, -5.7, -2.3], "RPBE": [1.82, 1.82, -1.7, 1.6, 3.8], "log10_prefactor": 17.5}]}, "the_precursor_alone": {"about": "One dose and purge of the precursor on the clean face at 400 °C, in rev-vdW-DF2's simulation.", "gases_given_off_less_taken_up_per_nm2": {"NiCp(NO)(g)": -3.7, "CpH(g)": 0.57, "C2H2(g)": 0.13, "CH2CHCCH(g)": 0.064, "H2(g)": 0.014, "CO(g)": 0.0072}, "left_on_each_nm2": {"N*": 3.7, "O*": 3.7, "cyclo[CH(Si)CHCHCHCH]*": 2.6, "Ni*": 1.5, "CHCHCHC*": 0.44, "C2*": 0.05}, "one_of_its_routes": "2 NiSi(s) + NiCp(NO)(g) → Ni2Si(s) + Ni* + cyclo[CH(Si)CHCHCHCH]* + N* + O*", "steps": [{"step": "NiCp(NO)(g) → NiCp(NO)*", "values": "as above"}, {"step": "NiCp(NO)* → Ni(Cp)* + NO*", "values": "as above"}, {"step": "Ni(Cp)* → Ni* + (Cp)*", "values": "as above"}, {"step": "NO* → N* + O*", "values": "as above"}, {"step": "2 NiSi(s) → Ni2Si(s) + Si*", "reaction_energy_eV": {"rev-vdW-DF2": 0.1, "r²SCAN+rVV10": 0.01, "optB88-vdW": 0.14, "RPBE": 0.05}}, {"step": "(Cp)* + Si* → cyclo[CH(Si)CHCHCHCH]*", "rev-vdW-DF2": [0.33, 0.81, 5.3, 6.8, 7.8], "r²SCAN+rVV10": [0.38, 0.97, 3.5, 5.3, 6.6], "optB88-vdW": [0.29, 0.75, 5.9, 7.3, 8.3], "RPBE": [0.43, 0.81, 5.2, 6.7, 7.8], "bonds_at_the_saddle": "Si–C 2.58 Å", "log10_prefactor": 13.9}]}, "by_thermodynamics": {"about": "Each reactant's most favourable overall reaction by itself or with the film, whatever its rate, among the calculated solids and this network's gases, by rev-vdW-DF2's free energy at 300 °C.", "NiCp(NO)": {"reaction": "27/2 NiSi(s) + NiCp(NO)(g) → 29/4 Ni2Si(s) + 1/4 Si3N4(s) + 1/2 SiO2(s) + 5 SiC(s) + 5/2 H2(g)", "electronic energy, and free energy at 200, 300 and 400 °C with each gas at 1 bar, in eV": {"rev-vdW-DF2": [-8.32, -9.11, -9.18, -9.25], "r²SCAN+rVV10": [-9.8, -10.59, -10.66, -10.72], "optB88-vdW": [-8.98, -9.77, -9.84, -9.9], "RPBE": [-5.87, -6.66, -6.74, -6.8]}, "agreement": "The functionals agree on the sign at 300 °C, where they differ by up to 3.92 eV, or 43% of its mean size."}, "SiH4": {"reaction": "NiSi(s) + SiH4(g) → NiSi2(s) + 2 H2(g)", "electronic energy, and free energy at 200, 300 and 400 °C with each gas at 1 bar, in eV": {"rev-vdW-DF2": [-0.23, -0.75, -0.85, -0.95], "r²SCAN+rVV10": [-0.29, -0.81, -0.91, -1.01], "optB88-vdW": [-0.08, -0.61, -0.7, -0.8], "RPBE": [-0.02, -0.54, -0.64, -0.74]}, "agreement": "The functionals agree on the sign at 300 °C, where they differ by up to 0.27 eV, or 35% of its mean size."}, "H2": "none"}, "decomposition_in_the_gas": {"method": "Single points in Gaussian bases in our DFT code, on PBE0-D3(BJ) structures, for the single steps that a search with the learned potential OrbMol-v2 found likeliest. Saddles have transition-state theory's rates, and bonds that break without one a ceiling, from rejoining at every collision. The rates are for 10 Pa of the vapour in 100 Pa of N2, and are forward ones alone, so less is lost where the products rejoin. Surfaces, chains and routes of several steps aren't counted, and can be far faster. Against 5 measured rates of silanes' and aluminium alkyls' eliminations at high pressure, the rates were off by a mean factor of 18.1 in ωB97M-V, 19.8 in PBE0-D3(BJ) and 86.0 in r²SCAN-D4. As free-energy barriers, in ωB97M-V, 8 differences between them of over 0.2 eV (0.68 on average) were 29% off, and 100% had the right sign. So ωB97M-V missed our pass mark (tenfold, with differences under 50% off and 85% right in sign). No transition metal's rate was checked, nor the slowing at low pressure. These rates aren't in the simulation.", "NiCp(NO)": {"fastest_at_400_°C": "NiCp(NO) → NiCp + NO", "doubts": ["Some of these results are doubtful; see the notes after them."], "log10 of a ceiling on the calculated channels' forward rate per second at 200, 300 and 400 °C": {"ωB97M-V": [-5.5, -1.3, 1.3], "PBE0-D3(BJ)": [-10.2, -5.0, -1.4], "r²SCAN-D4": [-22.2, -14.8, -9.7], "ωB97M(2)": [-17.9, -11.3, -6.7], "CCSD(T)": [-17.3, -10.8, -6.3]}, "notes_on_the_results": {"doubts": ["ωB97M-V's energy of NiCp(NO) → NiCp + NO is 108 kJ/mol below CCSD(T)'s 351 (both electronic), so the main value is unsure."]}}, "SiH4": {"fastest_at_400_°C": "SiH4 → SiH2 + H2", "doubts": ["This molecule is one of the check's. At 837 °C and high pressure, ωB97M-V's rate for single molecules is 7.4 times too slow."], "log10 of the calculated channels' forward rate per second at 200, 300 and 400 °C": {"ωB97M-V": [-13.9, -9.4, -6.3], "PBE0-D3(BJ)": [-14.8, -10.2, -6.9], "r²SCAN-D4": [-15.2, -10.5, -7.2], "ωB97M(2)": [-14.9, -10.2, -7.0], "CCSD(T)": [-14.4, -9.8, -6.7]}}, "H2": {"fastest_at_400_°C": "H2 → 2 H", "log10 of a ceiling on the calculated channels' forward rate per second at 200, 300 and 400 °C": {"ωB97M-V": [-39.8, -31.6, -25.8], "PBE0-D3(BJ)": [-38.0, -30.1, -24.5], "r²SCAN-D4": [-39.4, -31.3, -25.6], "ωB97M(2)": [-39.8, -31.6, -25.8], "CCSD(T)": [-40.2, -31.9, -26.1]}}}}, "simulated_growth": {"about": "Simulated every 25 °C. Growth is the metal's atoms a nm² in the last cycle, and counts from 0.15. It's unlimited, as in chemical vapour deposition, if it's over 30 or if a dose of the precursor by itself still deposits over a quarter as much after 200 to 1,900 s of it, on the shared steps, which lack any traps or routes that this cycle's add. That deposit may then still be changing, by tenfold or more. What one reactant deposits otherwise is named at about that share, and etching is a net loss of the metal. Such rates assume an endless supply of gas. Self-limited growth needn't be saturated, since the cycle may clear the residues that stop a reactant by itself. A window is where growth is self-limited, the metal's share of the deposit is within 9 at.% of the film's, the precursor doesn't go on depositing with its residues, and no foreign solid is named. One is named only if it's favoured at the end of every dose (in unlimited growth, of the precursor's), among the elements and the incomplete set of compounds, nearly all binary, that were calculated. The face also has to hold over one atom a nm² of each of its foreign elements, even if only in whole ligands, so a solid may be favoured within a window too. Of several, the one that gains most for each of its atoms is named, though another may be more stable. All four functionals put every checked deposition from a halide, a carbonyl or RuO4 too far uphill, by about half of its enthalpy's mean size, so a lack of growth, or etching, may be false even where they agree.", "doubt": "Any metal from the precursor by itself grows at this compound face's rates, though it would soon cover the face, so such growth may be false. The precursor's carbon has no sink in the model's main runs, so any that stays shuts the face, and limits the growth by assumption. A lack of deposition by the precursor alone, or a window's upper end, is therefore no sign that it's stable. In the other limit, if its carbon can also become graphite with no barrier, which may be too easy, the precursor alone still stops up to 650 °C in rev-vdW-DF2. Other residues, or fragments that don't reach bare C, can still shut the face, so that is no sign of stability either. Near or below the simulated amounts of O*, DFT's layers rebuild the face or react, so their saturation is unsure, and a real face may go on reacting.", "rev-vdW-DF2": {"outcomes": {"50 to 150 °C": "no growth of NiSi, with solid Si3N4 favoured", "175 to 325 °C": "no growth of NiSi, with solid SiO2 favoured", "350 to 475 °C": "self-limited growth, off the film's composition, with solid SiO2 favoured", "500 to 600 °C": "self-limited growth, off the film's composition, with solid Si3N4 favoured", "625 °C": "unlimited growth, off the film's composition, with solid C favoured", "650 °C": "unlimited growth, off the film's composition, with solid Si3N4 favoured"}, "°C": [100, 150, 200, 250, 300, 350, 400], "Ni in a cycle": [0, 0.023, 0, 0.013, 0.023, 0.17, 0.56], "Si in a cycle": [0, 0.046, 0, 0.027, 0.046, 0.35, 1.1], "Ni from the precursor alone, with no sink for its carbon": [0, 0, 0, 0, 0, 0, 0], "Ni from the precursor alone, if its residues can form solids, and its carbon graphite, with no barrier": [0, 0, 0, 0, 0, 0, 0], "still_changing_in_the_last_cycle": "150 to 200 and 275 °C", "earlier_cycles_that_did_grow_where_the_last_doesn't,_if_ten_or_more": {"200 °C": 14, "225 °C": 11, "325 °C": 12}, "C left in broken ligands by its first dose": [13, 13, 15, 16, 15, 15, 15], "at_325_°C_where_the_cycles_give_no_growth": {"left_on_each_nm2": {"Si*": 16, "O*": 9.0, "CHCHCHC*": 0.38}, "most_limiting_step": "OH* + H* → H2O*, in the dose and purge of H2. Its barrier on the bare face is 1.20 eV. Made ten times faster both ways, it raises the growth a few cycles later from 0.082 to 0.13, the most of 32 tried that pile up no residue. Over the last 20 of 200 more cycles the mean growth is 0.14 with that haste, and 0.081 without."}}, "r²SCAN+rVV10": {"outcomes": {"50 to 200 °C": "no growth of NiSi, with solid Si3N4 favoured", "225 to 400 °C": "no growth of NiSi, with solid SiO2 favoured", "425 to 550 °C": "self-limited growth, off the film's composition, with solid SiO2 favoured", "575 to 650 °C": "self-limited growth, off the film's composition"}, "°C": [100, 150, 200, 250, 300, 350, 400], "Ni in a cycle": [0, 0, 0.025, 0.01, 0.041, 0.04, 0.085], "Si in a cycle": [0, 0, 0.05, 0.021, 0.082, 0.081, 0.17], "Ni from the precursor alone, with no sink for its carbon": [0, 0, 0, 0, 0, 0, 0], "Ni from the precursor alone, if its residues can form solids, and its carbon graphite, with no barrier": [0, 0, 0, 0, 0, 0, 0], "still_changing_in_the_last_cycle": "200 to 225 and 275 to 300 °C", "earlier_cycles_that_did_grow_where_the_last_doesn't,_if_ten_or_more": {"225 °C": 15, "250 °C": 12, "350 °C": 12, "375 °C": 13, "400 °C": 14}, "C left in broken ligands by its first dose": [13, 13, 13, 15, 15, 15, 15], "at_400_°C_where_the_cycles_give_no_growth": {"left_on_each_nm2": {"Si*": 16, "O*": 10, "C*": 0.067}, "most_limiting_step": "H2O* → H2O(g), in the dose and purge of H2. Its barrier on the bare face is 0.77 eV. Made ten times faster both ways, it raises the growth a few cycles later from 0.085 to 0.44, the most of 27 tried that pile up no residue. Over the last 20 of 200 more cycles the mean growth is 0.49 with that haste, and 0.085 without."}}, "optB88-vdW": {"outcomes": {"50 to 200 °C": "no growth of NiSi, with solid Si3N4 favoured", "225 to 425 °C": "no growth of NiSi, with solid SiO2 favoured", "450 °C": "self-limited growth, off the film's composition, with solid SiO2 favoured", "475 to 575 °C": "self-limited growth, off the film's composition, with solid Si3N4 favoured", "600 to 650 °C": "unlimited growth, off the film's composition, with solid C favoured"}, "°C": [100, 150, 200, 250, 300, 350, 400], "Ni in a cycle": [0, 0, 0.023, 0.016, 0.009, 0, 0.046], "Si in a cycle": [0, 0.0091, 0.047, 0.031, 0.018, 0.0075, 0.092], "Ni from the precursor alone, with no sink for its carbon": [0, 0, 0, 0, 0, 0, 0], "Ni from the precursor alone, if its residues can form solids, and its carbon graphite, with no barrier": [0, 0, 0, 0, 0, 0, 0], "still_changing_in_the_last_cycle": "200 to 300 and 350 to 375 °C", "earlier_cycles_that_did_grow_where_the_last_doesn't,_if_ten_or_more": {"350 °C": 14, "375 °C": 19, "400 °C": 21}, "C left in broken ligands by its first dose": [13, 14, 16, 16, 15, 15, 15], "at_400_°C_where_the_cycles_give_no_growth": {"left_on_each_nm2": {"Si*": 16, "O*": 10, "N*": 0.16}, "most_limiting_step": "OH* + H* → H2O*, in the dose and purge of H2. Its barrier on the bare face is 1.28 eV. Made ten times faster both ways, it raises the growth a few cycles later from 0.046 to 0.1, the most of 36 tried that pile up no residue. Over the last 20 of 200 more cycles the mean growth is 0.14 with that haste, and 0.045 without."}}, "RPBE": {"outcomes": {"50 to 200 °C": "no growth of NiSi, with solid Si3N4 favoured", "225 to 375 °C": "no growth of NiSi, with solid SiO2 favoured", "400 to 450 °C": "self-limited growth, off the film's composition, with solid SiO2 favoured", "475 to 575 °C": "self-limited growth, off the film's composition, with solid Si3N4 favoured", "600 to 650 °C": "unlimited growth, off the film's composition, with solid Si3N4 favoured"}, "°C": [100, 150, 200, 250, 300, 350, 400], "Ni in a cycle": [0, 0, 0.02, 0.012, 0.013, 0.072, 0.25], "Si in a cycle": [0, 0, 0.04, 0.024, 0.026, 0.14, 0.5], "Ni from the precursor alone, with no sink for its carbon": [0, 0, 0, 0, 0, 0, 0.021], "Ni from the precursor alone, if its residues can form solids, and its carbon graphite, with no barrier": [0, 0, 0, 0, 0, 0, 0.022], "still_changing_in_the_last_cycle": "50 and 225 to 275 °C", "earlier_cycles_that_did_grow_where_the_last_doesn't,_if_ten_or_more": {"275 °C": 13, "300 °C": 12, "350 °C": 13, "375 °C": 41}, "C left in broken ligands by its first dose": [13, 15, 15, 15, 15, 11, 8.1], "at_375_°C_where_the_cycles_give_no_growth": {"left_on_each_nm2": {"Si*": 14, "O*": 8.5, "CHCHCHC*": 0.34, "N*": 0.33}, "most_limiting_step": "2 OH* → H2O* + O*, in the dose and purge of H2. Its barrier on the bare face is 0.79 eV. Made ten times faster both ways, it raises the growth a few cycles later from 0.14 to 0.24, the most of 24 tried that pile up no residue. Over the last 20 of 200 more cycles the mean growth is 0.27 with that haste, and 0.14 without."}}, "rev-vdW-DF2, if every adsorbate crowds every other": {"50 to 200 °C": "no growth of NiSi, with solid Si3N4 favoured", "225 to 450 °C": "no growth of NiSi, with solid SiO2 favoured", "475 to 650 °C": "no growth of NiSi"}}, "one_simulated_cycle": {"about": "Cycle 53 of rev-vdW-DF2's simulation at 375 °C, on each nm². Only the largest amounts are given.", "doses": [{"dose": "NiCp(NO)", "gases_given_off_less_taken_up": {"NiCp(NO)(g)": -0.33, "CpH(g)": 0.17, "C2H2(g)": 0.034, "CH2CHCCH(g)": 0.021}, "left_after_its_purge": {"Si*": 15, "O*": 9.2, "N*": 0.4, "CHCHCHC*": 0.17}, "change_in_solids": {"NiSi2(s)": 0.33}}, {"dose": "SiH4", "gases_given_off_less_taken_up": {"H2(g)": 1.3, "SiH4(g)": -0.66, "C2H2(g)": 0.015}, "left_after_its_purge": {"Si*": 16, "O*": 9.2, "N*": 0.4, "CHCHCHC*": 0.17, "CHCHC*": 0.069}, "change_in_solids": {}}, {"dose": "H2", "gases_given_off_less_taken_up": {"H2(g)": -1.2, "NH3(g)": 0.33, "H2O(g)": 0.33, "C2H4(g)": 0.3}, "left_after_its_purge": {"Si*": 16, "O*": 8.9, "N*": 0.064}, "change_in_solids": {}}]}, "simulated_window_up_to_400_°C": {"rev-vdW-DF2": "none", "r²SCAN+rVV10": "none", "optB88-vdW": "none", "RPBE": "none", "agreement": "No functional has one.", "rev-vdW-DF2, if every adsorbate crowds every other": "none", "self-limited growth, without the window's other conditions": {"rev-vdW-DF2": "350 to 400 °C", "r²SCAN+rVV10": "none", "optB88-vdW": "none", "RPBE": "400 °C"}}}